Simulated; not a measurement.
{"fragment": "SiFI2", "formula": "SiFI2", "face": "IrSi(011)", "about": "Part of a network of reactions for the thermal atomic layer deposition of IrSi on itself. The slab was cut from the crystal at rev-vdW-DF2's lattice (a = 5.556, b = 3.295, c = 6.265 Å), and is 7.4 Å thick, with its lowest 50% of atoms held and Si outermost. In rev-vdW-DF2 it had the lowest surface energy, by only 1 to 3%, of 38 endings of 9 low-index faces that aren't polar, each in its smallest cell, at chemical potentials midway between those of the film's equilibria with its two neighbouring solids. In rev-vdW-DF2's tests of this slab with Cl, CO and an adatom, a finer k-mesh than the energies' moved an energy of adsorption by up to 0.03 eV (1.6%), and more held layers by 0.07 eV (4.1%), where the percentages are of those energies' mean size.", "method": "Plane-wave PAW DFT. rev-vdW-DF2 made the structures and vibrations, from starts that learned potentials proposed, and r²SCAN+rVV10, optB88-vdW and RPBE are single points on those structures. optB88-vdW is close kin to rev-vdW-DF2, so their agreement shows little, and RPBE has no dispersion, so it binds large fragments too weakly. A star marks what is adsorbed. Each fragment is alone in its cell on a clean face, where a film that grows is crowded and rough. Energies are electronic, with no zero-point energy unless they say so. The slab is Ir48Si48, with its lowest 48 atoms held, in a cell of 1.57 nm² by 22.5 Å, with a dipole correction. Its k-mesh is 2×2 shifted for structures and 2×2 shifted for energies, which are extrapolated from a Gaussian smearing of 0.2 eV. Each energy had a search for lower electronic states. rev-vdW-DF2's also tested for a magnet, and the other methods have spin only where it found one. Free molecules and solids were relaxed in rev-vdW-DF2 too, in cells and meshes of their own, and each method has one cutoff for them and the slab. Atoms count as bonded within 1.22 times the sum of their covalent radii plus 0.1 Å, and hollows of different stacking aren't told apart. Wavenumbers are with the slab held still, so by the reduced mass the stretch of a bond to one of its atoms is too low, by up to about half where that atom is much the lighter.", "search": "The learned potential PET-MAD relaxed 112 starts, which were made by docking it at random sites. It then tried 64 changes to the lowest. Another learned potential relaxed 144 more starts. DFT relaxed 5 of the proposed structures.", "known_errors": ["Against 9 binding energies of H, O and small molecules on Ru, Rh and Ir, derived from measurements, the mean absolute error was 0.33 eV (29% of the mean size) in rev-vdW-DF2, 0.49 (43%) in r²SCAN+rVV10, 0.33 (29%) in optB88-vdW and 0.29 (25%) in RPBE. In rev-vdW-DF2, all of them were too strong. RPBE's error is mostly that of NH₃ and two alkanes, which it binds too weakly or not at all. In rev-vdW-DF2, 7 differences between them of over 0.2 eV (0.61 on average) were 25% off, and 100% had the right sign. So rev-vdW-DF2 missed our pass mark (0.2 eV and 25%, with differences under 50% off and 85% right in sign). Trends between faces are barely tested. No measured case had a halogen, a precursor or a large ligand, or was on Mo or a compound.", "A random 75 early fragments were searched again, about three times as hard and from another seed. In rev-vdW-DF2 that found a state over 0.1 eV lower (3% of a mean formation energy) in 6 of them, by at most 0.8 eV. The larger ones among them had had about 50 to 65 starts on PET-MAD, where later ones have 112."], "first_starts_that_became_something_else_on_PET-MAD": {"SiFI* + I*": 29, "SiI2* + F*": 4, "F* + 2 I* + Si*": 1, "SiF* + 2 I*": 1}, "formation_energy_eV": {"reaction": "HF(g) + SiH4(g) + 2 HI(g) → SiFI2* + 3.5 H2(g)", "rev-vdW-DF2": -4.46, "r²SCAN+rVV10": -4.81, "optB88-vdW": -4.51, "RPBE": -3.2, "range": "1.61 eV, 38% of their mean size (0.35 eV without RPBE)", "signs": "agree"}, "in_rev-vdW-DF2": {"bonded": "Si to 1 Ir; I to 1 Si (×2)", "bonds_to_the_slab_Å": {"Si2–Ir(s)": [2.27], "I3–Si(s)": [2.97], "I4–Si(s)": [2.75]}, "own_bonds_Å": {"F1–Si2": 1.61, "Si2–I3": 2.57, "Si2–I4": 2.67}, "bader_charge_e": 0.27, "bader_charges_e": {"F1": -0.87, "Si2": 1.86, "I3": -0.37, "I4": -0.35}, "work_function_eV": {"clean": 4.95, "with_it": 4.78}, "d_band_centre_of_the_bonded_atoms_when_clean_eV": -2.08, "largest_move_of_a_slab_atom_Å": 0.23, "wavenumbers_cm-1": "17 30 35 67 76 92 153 171 192 263 370 834", "poses_and_their_eV_above_it_on_the_structures_mesh": [["Si to 1 Ir; I to 1 Si (×2)", 0.0], ["Si to 1 Ir; I to 1 Si (×2)", 0.07], ["Si to 1 Ir; I to 1 Si (×2)", 0.11], ["Si to 1 Ir; I to 1 Ir", 0.19]], "structure_Å": "F1 0.00 0.00 2.46; Si2 0.69 -1.20 1.63; I3 -0.20 -3.31 2.81; I4 3.08 -1.12 2.82; Ir(s) 1.00 -1.48 -0.60; Si(s) 0.75 -3.82 0.05; Si(s) 3.37 -1.17 0.09"}, "doubts": ["Some of these results are doubtful; see the notes after them."], "notes_on_the_results": {"doubts": ["In DFT 1 of its 5 starts didn't stay whole, and the lowest of those became SiFI* + I*, so this minimum may be a high and short-lived one, whose energy is no guide to how strongly the face binds it."]}, "run_times": ["a search for a fragment's poses with the learned potential PET-MAD (100 atoms): 386 s on 16 vCPUs (Intel Xeon).", "relaxations with a learned potential, and not DFT (100 atoms): 32 s on one shared H100.", "rev-vdW-DF2 relaxation of a slab, 6 runs (96 to 100 atoms): 55 to 407 s each on 16 vCPUs (AMD EPYC, Intel Xeon).", "rev-vdW-DF2 single point on a slab, with a search for lower electronic states, 3 runs (96 to 100 atoms): 24 to 241 s each on 16 vCPUs (AMD EPYC).", "r²SCAN+rVV10 single point on a slab, with a search for lower electronic states, 2 runs (96 to 100 atoms): 126 to 508 s each on 16 vCPUs (AMD EPYC, Intel Xeon).", "optB88-vdW single point on a slab, with a search for lower electronic states, 2 runs (96 to 100 atoms): 24 to 87 s each on 16 vCPUs (AMD EPYC, Intel Xeon).", "RPBE single point on a slab, with a search for lower electronic states, 2 runs (96 to 100 atoms): 22 to 40 s each on 16 vCPUs (AMD EPYC, Intel Xeon).", "rev-vdW-DF2 force constants of an adsorbate by finite differences in the DFT code (100 atoms): 837 s on 16 vCPUs (AMD EPYC)."]}